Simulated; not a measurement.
{"property": "XPS core-level shifts at a defect", "host": "rhombohedral LaAlO₃", "formula": "LaAlO3", "space_group": "R-3c", "defect": "F on a site of O next to N on a site of O", "symbol": "F_O–N_O(0)", "charge": 0, "series": ["Core-level shifts of F in rhombohedral LaAlO₃", "Core-level shifts of N in rhombohedral LaAlO₃", "Core-level shifts of the host's atoms around a guest on a site of O next to N on a site of O in rhombohedral LaAlO₃"], "method": "Every value is calculated by DFT, and not measured, in the plane-wave PAW program VASP 6.6.1. The cell has 160 sites, on a lattice from r²SCAN in our DFT code, with one mean-value k-point, a cutoff of 410 eV and the PAW files Al_GW, F, La, N and O. The start is the lowest state of this charge in an earlier search of many sites, shapes and spins, in r²SCAN and HSE06. Its relaxation is in the meta-GGA r²SCAN, as a closed shell. That state's bonds, charges and core levels are used to choose at most three atoms, within 5.5 Å of the defect. On that structure, r²SCAN, the screened hybrid HSE06 and the GGA PBEsol give each one's binding energy as the difference of two total energies (ΔSCF), without and with a whole core hole. Its electron leaves the cell, the valence electrons relax, and the atoms and the other core electrons are held. The hole has no spin, and there is no spin–orbit coupling. Such an energy holds a constant of the PAW file, so only its shift is given, from a reference in the same supercell. Our own code aligns each cell with the perfect one by its far atoms' core levels, and takes out the potential of a charged defect's images, as Kumagai and Oba's point charges (Phys. Rev. B 89, 195205) in the crystal's calculated static permittivity. Bader charges are from critic2, with the smooth valence density summed in the whole density's basins, so they can differ from all-electron ones. The warm-ups start from neutral atoms' density, which in a charged cell draws a harmless warning from VASP's mixer (BRMIX).", "definitions": "A positive shift is to a higher binding energy. It's that between two peaks of one sample, with one Fermi level, in the limit of few defects. A defect that moves the Fermi level also moves all the peaks together, which isn't counted. A charged defect's own potential is counted, with no screening by free carriers or by a nearby defect of the other sign. The initial-state part is from the Kohn–Sham core level in the ground state, and the screening part is the rest, which is negative where the electrons screen the hole better than at the reference. The final state is the one that an SCF with a closed shell reached, and there are no satellites, widths or intensities. Few atoms lie beside a dilute defect, so a shift doesn't show that its peak could be seen. A small v is a vacancy.", "lab_check": "This method missed its lab check, whose mark was a mean miss of 25%. On 36 shifts of a host's atom with one or two known bonds changed, r²SCAN's mean miss was 0.63 eV, or 56% of the measured shifts' mean size (59% in HSE06 and 52% in PBEsol). Of the 34 that were measured at 0.3 eV or more, it gave 33 the right sign and 1 almost no shift, but it gave the smaller shift of Si–H in silicon the wrong sign. All are lines of O, C, Si, Ge or As, so no metal's line was checked, and none was measured at a lone defect in a bulk crystal. They are of the same bond at a surface, at an interface or in a film, where its strain, screening and charge differ. Our shift was too large in 13 of the 14 where our defect was charged (mostly O–H), and too small in 15 of the 22 where it was neutral. On 6 shifts between two forms of a guest, mostly in heavily doped or implanted samples, r²SCAN's mean miss was 2.55 eV (89%), with every sign right. Most of that miss is from two shifts in SiO₂ between forms of opposite charge, which it made about 2.5 times too large.", "known_error": "In our tests in r²SCAN, a cell about twice as large moved 35 shifts at 16 charged defects by a mean 0.02 eV (1.5% of their mean size) and at most 0.08, and 12 shifts at 6 neutral ones by a mean 0.04 eV (6%) and at most 0.15, at a deep defect in silicon. A cutoff of 600 eV with harder PAW files for the light elements moved 20 shifts by a mean 0.01 eV (0.7%). Like atoms' core levels in the perfect cells differ by up to 0.04 eV, and mostly by under 0.01, so a shift of under 0.1 eV means little. Searching 61 defects again, with three times the random moves, found a lower state at 7 of their 183 stable charges (4%).", "notes": ["In our tests on a few gas molecules, the frozen core of this PAW file for Al put two Al 2p shifts a mean 0.15 eV (12%) off all-electron ΔSCF's in PySCF."], "lines": [{"line": "F 1s", "atom": "F1", "which": "the defect's own F", "neighbours_in_r²SCAN": "2 Al at 1.96 to 2.08 Å and 4 La at 2.60 to 2.87 Å", "Bader_charge_in_r²SCAN_e": -0.91, "against": "the line of F_O(+1) in the same crystal", "shift_eV": {"r²SCAN": -0.25, "HSE06": -0.26, "PBEsol": -0.24}, "agreement_between_methods": "The three methods agree on the sign. They span 0.02 eV, or 8% of their mean size.", "parts_in_r²SCAN_eV": {"initial_state": -0.21, "screening": -0.04}, "alignment_and_images_included_in_r²SCAN_eV": -0.12, "reference_sites_in_r²SCAN": [{"neighbours": "2 Al at 2.02 Å and 4 La at 2.60 to 2.90 Å", "Bader_charge_e": -0.91}]}, {"line": "N 1s", "atom": "N2", "which": "the defect's own N", "neighbours_in_r²SCAN": "2 Al at 1.88 to 1.91 Å and 4 La at 2.52 to 2.76 Å", "Bader_charge_in_r²SCAN_e": -2.02, "against": "the line of N_O(-1) in the same crystal", "shift_eV": {"r²SCAN": 0.22, "HSE06": 0.23, "PBEsol": 0.21}, "agreement_between_methods": "The three methods agree on the sign. They span 0.02 eV, or 9% of their mean size.", "parts_in_r²SCAN_eV": {"initial_state": 0.22, "screening": 0.0}, "alignment_and_images_included_in_r²SCAN_eV": 0.12, "reference_sites_in_r²SCAN": [{"neighbours": "2 Al at 1.90 Å and 4 La at 2.46 to 2.76 Å", "Bader_charge_e": -2.02}]}, {"line": "Al 2p", "atom": "Al3", "which": "the Al whose bonds the defect changes most, or one of several such, which is on or near a site of its own, 1.9 Å from the nearest part of the defect", "neighbours_in_r²SCAN": "4 O at 1.83 to 1.90 Å, 1 N at 1.88 Å and 1 F at 2.08 Å", "Bader_charge_in_r²SCAN_e": 2.5, "against": "the line of Al in the perfect crystal", "shift_eV": {"r²SCAN": -0.23, "HSE06": -0.24, "PBEsol": -0.21}, "agreement_between_methods": "The three methods agree on the sign. They span 0.03 eV, or 13% of their mean size.", "parts_in_r²SCAN_eV": {"initial_state": -0.14, "screening": -0.09}, "alignment_and_images_included_in_r²SCAN_eV": 0.0, "reference_sites_in_r²SCAN": [{"neighbours": "6 O at 1.90 Å", "Bader_charge_e": 2.52}]}], "structure_in_r²SCAN": {"shape": "One F lies on a 6-fold site of O, with 2 Al at 1.96 to 2.08 Å and 2 La at 2.60 to 2.67 Å. One N lies on a 6-fold site of O, with 2 Al at 1.88 to 1.91 Å and 4 La at 2.52 to 2.76 Å. Those two atoms are 2.74 Å apart.", "largest_force_eV_per_Å": 0.04, "triplet_above_the_closed_shell_at_this_structure_and_k_point_eV": 3.8, "nearest_and_most_shifted_atoms": {"columns": "atom, x, y and z (Å from the defect's middle), Bader charge (e), and initial-state shift (eV; Al 2p, F 1s, La 3d, N 1s and O 1s) from its own site in the perfect crystal, or for one of the defect's own atoms from its reference", "rows": ["F1 1.362 0.137 0.019 -0.91 -0.21", "N2 -1.362 -0.136 -0.019 -2.02 +0.22", "Al3 -0.075 -0.866 1.144 +2.50 -0.14", "Al4 -2.668 0.740 -1.107 +2.50 -0.32", "Al5 2.781 0.777 -1.165 +2.52 +0.28", "La6 -2.660 -2.298 -0.025 +2.10 -0.27", "O7 3.934 -0.158 -0.001 -1.56 +0.06", "La8 -0.075 2.303 -0.017 +2.14 +0.02", "La9 -0.060 -0.793 -2.188 +2.12 -0.19", "O10 2.494 -0.813 -2.136 -1.56 +0.06", "O11 1.462 -1.420 2.122 -1.55 +0.01", "O12 2.860 2.284 -0.039 -1.56 +0.07", "O13 1.408 1.621 -2.156 -1.56 +0.12", "La14 -2.652 0.740 2.121 +2.11 -0.15", "La15 2.725 0.764 2.232 +2.16 +0.02", "O16 -0.084 0.712 2.210 -1.56 +0.00", "O17 4.138 1.357 -2.239 -1.57 +0.18"]}, "references": {"F_O(+1)": "One F lies on a 6-fold site of O, with 2 Al at 2.02 Å and 2 La at 2.60 to 2.73 Å.", "N_O(-1)": "One N lies on a 6-fold site of O, with 2 Al at 1.90 Å and 4 La at 2.46 to 2.76 Å."}, "primitive_cell_Å": ["-2.6844 1.5498 4.3704", "-2.6844 -1.5498 -4.3704", "0.0000 -3.0997 4.3704"], "supercell_matrix": [[-1, 1, -1], [-1, 1, 3], [3, 1, -1]], "nearest_image_Å": 13.1}, "run_times": ["r²SCAN relaxation in VASP, with core levels and a triplet's single point, 3 runs (160 atoms): 1,099 to 3,925 s each on 16 vCPUs (AMD EPYC).", "r²SCAN relaxation of the perfect cell in VASP, with core levels (160 atoms): 335 s on 16 vCPUs (Intel Xeon).", "r²SCAN single point in VASP, and its Bader charges in critic2, 4 runs (160 atoms): 338 to 1,802 s each on 16 vCPUs (AMD EPYC, Intel Xeon).", "r²SCAN single points without a core hole and with each, in VASP, from a semilocal warm-up, 5 runs (160 atoms): 584 to 2,114 s each on 16 vCPUs (AMD EPYC, Intel Xeon).", "HSE06 single point without a core hole, in VASP, from a semilocal warm-up, 4 runs (160 atoms): 1,939 to 2,120 s each on 16 vCPUs (AMD EPYC).", "HSE06 single point with a core hole, in VASP, from a semilocal warm-up, 7 runs (160 atoms): 1,308 to 3,322 s each on 16 vCPUs (AMD EPYC, Intel Xeon).", "PBEsol single points without a core hole and with each, in VASP, from a semilocal warm-up, 5 runs (160 atoms): 331 to 894 s each on 16 vCPUs (AMD EPYC, Intel Xeon).", "PBEsol single point without a core hole, in VASP, from a semilocal warm-up (160 atoms): 353 s on 16 vCPUs (AMD EPYC)."]}